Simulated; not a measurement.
{"formula": "TaNi12Ge3", "space_group": "P4/mmm", "property": "electric field gradients and quadrupole couplings", "method": {"name": "r²SCAN", "program": "our DFT code", "known_error": "In our tests on 74 crystals, 83 quadrupole couplings of various elements lay typically 10% from the measured ones, and within 25% four times in five, though small ones can be far off."}, "notes": ["The gradients are for atoms at rest. Vzz is the tensor's principal value of largest size. A coupling is the size of eQVzz/h, for the isotope's tabulated quadrupole moment Q (Stone, IAEA, INDC(NDS)-0833, 2021). A site's number counts its element's sites in the structure's order.", "Spin–orbit coupling is left out, which can move the gradients at and beside Ta. In our tests it moved some heavy elements' by next to nothing, and Bi's in Bi₂Se₃ by over half."], "caution": "Some of these results are doubtful; see the notes after them.", "structure": {"cell": {"a": 3.566, "c": 14.188}, "sites": [["Ta", "1a", 0, 0, 0], ["Ni", "1c", 0.5, 0.5, 0], ["Ni", "1d", 0.5, 0.5, 0.5], ["Ni", "2h", 0.5, 0.5, 0.2524], ["Ni", "4i", 0, 0.5, 0.1283], ["Ni", "4i", 0, 0.5, 0.3763], ["Ge", "1b", 0, 0, 0.5], ["Ge", "2g", 0, 0, 0.2558]], "relaxed_in": "r²SCAN", "starting_structure": "a calculated one from the Alexandria database"}, "values": {"sites": {"Ta": {"Vzz_1e21_V_per_m2": 5.3, "asymmetry": 0.0, "isotope": "181Ta", "quadrupole_coupling_size_MHz": 406, "highest_NQR_line_MHz": 87.0}, "Ni1": {"Vzz_1e21_V_per_m2": -3.99, "asymmetry": 0.0, "isotope": "61Ni", "quadrupole_coupling_size_MHz": 15.6, "highest_NQR_line_MHz": 7.81}, "Ni2": {"Vzz_1e21_V_per_m2": -5.34, "asymmetry": 0.0, "isotope": "61Ni", "quadrupole_coupling_size_MHz": 20.9, "highest_NQR_line_MHz": 10.5}, "Ni3": {"Vzz_1e21_V_per_m2": -4.75, "asymmetry": 0.0, "isotope": "61Ni", "quadrupole_coupling_size_MHz": 18.6, "highest_NQR_line_MHz": 9.3}, "Ni4": {"Vzz_1e21_V_per_m2": -4.41, "asymmetry": 0.16, "isotope": "61Ni", "quadrupole_coupling_size_MHz": 17.3, "highest_NQR_line_MHz": 8.68}, "Ni5": {"Vzz_1e21_V_per_m2": -5.01, "asymmetry": 0.07, "isotope": "61Ni", "quadrupole_coupling_size_MHz": 19.6, "highest_NQR_line_MHz": 9.82}, "Ge1": {"Vzz_1e21_V_per_m2": 0.09, "asymmetry": 0.0, "Vzz_axis": "along c", "isotope": "73Ge", "quadrupole_coupling_size_MHz": 0.403, "highest_NQR_line_MHz": 0.067}, "Ge2": {"Vzz_1e21_V_per_m2": 0.78, "asymmetry": 0.0, "Vzz_axis": "along c", "isotope": "73Ge", "quadrupole_coupling_size_MHz": 3.7, "highest_NQR_line_MHz": 0.617}}}, "ground_state": {"method": "r²SCAN", "program": "our DFT code", "energy_above_hull_meV_per_atom": 0, "magnetic_order": "none"}, "notes_on_the_results": {"notes": ["At Ge1, a coarser mesh of k-points changes the gradient by 22%.", "By Löwdin's projections, Ge1's p orbital along the axis of Vzz holds 1.03 electrons, and the two across it 1.05 each on average; Ge2's p orbital along the axis of Vzz holds 1.05 electrons, and the two across it 1.06 each on average. These counts move charge from anions to cations, so they compare only between sites with like neighbours, and to about 0.03 electron. In our tests an imbalance of under 0.2 electron followed the gradient poorly.", "The gradient at Ni1, Ni2, Ni3, Ni4 and Ni5 is less sure than the known error says. In our repeats of gradients over 0.3 × 10²¹ V/m² that passed our other checks, our DFT code's and VASP's sizes differed by over a quarter at 17 of 48 sites of Ni and 12 of 44 of Ir, against 4% of all others.", "At Ta, Ni1, Ni2, Ni3, Ni4 and Ni5, a coarser mesh of k-points may change the gradient by up to a quarter, or by 0.04 × 10²¹ V/m² where it is small."]}, "run_times": {"this_property": ["Our DFT code, r²SCAN single point with electric field gradients (16 atoms, 972 k-points): 15 s on 16 vCPUs (AMD EPYC).", "Our DFT code, r²SCAN single point with electric field gradients (16 atoms, 484 k-points): 86 s on 4 vCPUs (Intel Xeon).", "Our DFT code, r²SCAN single point (16 atoms, 1,176 k-points): 65 s on 16 vCPUs (Intel Xeon).", "Together these used 27 vCPU-minutes."]}}